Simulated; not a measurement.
{"formula": "C8H16N2O12Se2V2", "space_group": "P-1", "property": "refractive index and optical absorption", "method": {"name": "r²SCAN+rVV10 by independent particles, moved to HSE06's gap, without excitons, local fields, phonons or spin–orbit coupling", "program": "dft", "known_error": "We have no test on magnets, and in our tests on 54 other crystals with direct gaps over 1.2 eV, it missed the refractive index measured below the gap by 3% on average."}, "notes": ["The onsets share the error of HSE06's gap. In our tests on seven magnetic oxides of Ti or V, HSE06's gap was 0.9 to 2.2 eV wider than the measured one.", "The remaining notes are on the crystal's structure and ground state.", "Without a U, the gap in r²SCAN+rVV10 of a compound with moments on an open d shell can be several times too narrow.", "r²SCAN+rVV10 can choose the wrong magnetic order, or give one to a crystal that really has none."], "caution": "Some of these results are doubtful; see the notes after them.", "structure": {"cell": {"a": 6.232, "b": 7.753, "c": 9.117, "alpha": 89.44, "beta": 105.49, "gamma": 105.82}, "sites": [["N", "2i", 0.0977, 0.0277, 0.1654], ["H", "2i", 0.0207, 0.1533, 0.6796], ["H", "2i", 0.0267, 0.7633, 0.0794], ["H", "2i", 0.0708, 0.08, 0.3841], ["H", "2i", 0.1508, 0.8348, 0.8464], ["H", "2i", 0.2196, 0.152, 0.1774], ["H", "2i", 0.2826, 0.967, 0.3792], ["H", "2i", 0.2637, 0.067, 0.9055], ["H", "2i", 0.3245, 0.8861, 0.1287], ["V", "2i", 0.3284, 0.6101, 0.7056], ["C", "2i", 0.108, 0.9752, 0.3247], ["C", "2i", 0.1322, 0.9437, 0.9116], ["C", "2i", 0.1488, 0.8931, 0.0739], ["C", "2i", 0.4762, 0.4025, 0.9712], ["O", "2i", 0.0271, 0.5233, 0.7538], ["O", "2i", 0.2297, 0.4421, 0.5248], ["O", "2i", 0.3216, 0.8009, 0.639], ["O", "2i", 0.3384, 0.3712, 0.277], ["O", "2i", 0.3788, 0.3607, 0.8334], ["O", "2i", 0.4604, 0.7028, 0.9301], ["Se", "2i", 0.2517, 0.5312, 0.3553]], "relaxed_in": "r²SCAN+rVV10", "starting_structure": "a measured one from the Crystallography Open Database"}, "values": {"refractive_index_at_long_wavelengths": 1.71, "electronic_permittivity": 2.94, "refractive_index_at_589_nm": 1.74, "refractive_index_at_589_nm_by_polarisation": {"at 41° from a": 1.67, "at 42° from b": 1.72, "at 42° from c": 1.83}, "birefringence_at_long_wavelengths": 0.145, "birefringence_at_589_nm": 0.162, "abbe_number": 35, "onset_of_direct_absorption_at_1_per_μm_eV": 3.68, "onset_above_band_gap_eV": 0.0, "onset_of_direct_absorption_at_10_per_μm_eV": 3.69, "direct_absorption_at_589_nm_per_μm": 0, "efficiency_of_an_ideal_solar_cell_0.5_μm_thick_by_direct_absorption_percent": 0.5}, "ground_state": {"method": "r²SCAN+rVV10", "program": "dft", "energy_above_hull_meV_per_atom": 217, "magnetic_order": "antiferromagnetic"}, "notes_on_the_results": {"notes": ["Every transition is moved up by 1.87 eV, which makes the least direct gap 3.68 eV, as in HSE06. That is also its band gap.", "The transition across r²SCAN+rVV10's least direct gap is weak: its Kane energy 2|p|²/m is 0.06 eV, as a mean over polarisations. That is summed over the 2 transitions within about 0.03 eV of the lowest. No transition at that point up to 3.0 eV higher has a mean Kane energy of 1 eV. But absorption is strong just above that gap, so the transition across the least direct gap doesn't describe the edge.", "Some polarisation reaches 1 per μm at 3.68 eV, but from 4.26 to 4.59 eV none does, and only at 5.89 eV do they all. The first polarisation lies at 32° from c and the last nearly perpendicular to the ac plane, 86° apart. In between, the strongest absorption falls back to 0.00 per μm, at 4.38 eV.", "Up to 11 eV, the mean ε₂, smoothed, has peaks of 0.20 at 4.7 eV, 0.96 at 6.3 eV and 3.3 at 8.3 eV.", "The shift exceeds the gap that it corrects, so the strength of the absorption near the edge is uncertain. Where that absorption is strong, the index is uncertain too, even at long wavelengths. In a magnet one shift for all transitions is crude, and those within an ion's own shell, which colour many such crystals, are missing. Local fields would lower the index and the absorption most for light polarised perpendicular to its layers. In our tests on four layered semiconductors, that index less the one within the layers was 0.2 to 0.6 too high, so a large birefringence may be half the real one, and a small one many times too small or of the wrong sign.", "A weaker band lies below the main absorption, and the onset at 1 per μm may be either's."]}, "run_times": {"this_property": ["HSE06 single point with band energies (84 atoms, 12 k-points, bands at 6 k-points, spin-polarised): 2.3 min on 32 vCPUs (AMD EPYC).", "r²SCAN+rVV10 single point with independent-particle optics, 2 runs (84 atoms, 48 k-points, spin-polarised): 2.8 min (1 k-point for the optics, 128 empty bands) and 2.6 h (219 empty bands) on 16 vCPUs (AMD EPYC).", "Together these used 43 vCPU-hours."]}}